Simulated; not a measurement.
{"formula": "InGaP2", "space_group": "I-42d", "property": "surface energy and band edges", "of": {"face": "(0 0 1)", "terminations": ["half a plane of InGa, with 2 P at 1.41 Å beneath it as cut", "half a plane of InGa, with 2 P at 1.41 Å beneath it as cut"]}, "method": {"name": "r²SCAN on a slab, with HSE06 for the band edges that are marked so", "program": "dft", "known_error": "In our tests on ten faces, ionisation energies were on average 0.4 eV off in HSE06 and 0.8 in r²SCAN, and up to 1.1 and 1.7 too low (MgO), and seven faces' affinities 0.3 and 0.4 eV off on average, and up to 0.9 and 1.2; the surface energy is untested."}, "notes": ["The band edges are the crystal's own, and leave out the face's states in the gap, which either side may hold.", "The cut leaves half of one plane on each side, and a face that ends in a whole plane can have very different values.", "The cut breaks 6.2 Ga–P (2.37 Å) and 6.2 In–P (2.55 Å) bonds per nm², for the two new faces together.", "The slab's two sides end in the same planes, but their atoms may lie differently, so its energy and stress are their means, and any pair of numbers has one for each.", "The slab is bare and stoichiometric. A learned potential (PET-OMat) chose its cut and starting positions, from which r²SCAN relaxed it, with its middle held. A reconstruction may have been missed.", "The remaining notes are on the crystal's structure and ground state.", "The gap in r²SCAN is typically 20 to 30% too narrow, by our tests."], "caution": "Some of these results are doubtful; see the notes after them.", "structure": {"cell": {"a": 5.69, "c": 11.279}, "sites": [["In", "4a", 0, 0, 0], ["Ga", "4b", 0, 0, 0.5], ["P", "8d", 0.2771, 0.25, 0.125]], "relaxed_in": "r²SCAN", "starting_structure": "a calculated one from the Alexandria database", "slab": {"atoms": 64, "thickness_A": 22.6, "surface_cell": {"a": 8.05, "b": 8.05, "gamma": 90.0}}}, "values": {"mean_surface_energy_J_per_m2": 1.12, "ionisation_energy_eV": [4.64, 5.13], "electron_affinity_eV": [3.05, 3.53], "ionisation_energy_hse06_eV": [4.8, 5.34], "electron_affinity_hse06_eV": [2.83, 3.37], "empty_surface_states_below_conduction_bottom_eV": 0.57, "mean_tensile_surface_stress_averaged_over_directions_N_per_m": 0.3, "outer_atoms_move_out_from_slab_middle_A": [{"In": 0.71, "Ga": -1.19}, {"In": -1.08, "Ga": -1.27}]}, "ground_state": {"method": "r²SCAN", "program": "dft", "energy_above_hull_meV_per_atom": 12, "magnetic_order": "none"}, "notes_on_the_results": {"notes": ["Relaxing forms new P–P bonds of 2.26 Å.", "It moves Ga atoms by up to 1.3 Å, so the values are of a face that has rearranged, and may no longer end as it was cut.", "The final run, on a finer mesh than the relaxation's, leaves forces of up to 0.19 eV/Å, so the moves are rough.", "Another cut of this face, which the learned potential puts about as low or lower, wasn't calculated to the end or failed a check.", "The remaining notes are on the crystal's structure and ground state.", "Learned potentials relaxed some other structures of this formula and put them higher, and DFT didn't calculate them, so one may still be lower."]}, "run_times": {"this_property": ["The learned potential PET-OMat, first guess at the structure, which DFT may not use (8 atoms): 7 s on 4 vCPUs (AMD EPYC).", "The learned potential PET-OMat, screening and relaxations of candidate slabs, 4 runs (at most 128 atoms): from 57 s (1 face) to 6.8 min (13 faces) on 16 vCPUs (AMD EPYC), summing to 10 min.", "r²SCAN relaxation in a fixed cell, 6 runs (cell with vacuum): from 16 s (24 atoms, 9 k-points, 5 steps) to 44 s (64 atoms, 6 k-points, 6 steps) on 16 vCPUs, summing to 3.2 min.", "r²SCAN single point, 8 runs: from 8 s (8 atoms, 54 k-points) to 32 s (48 atoms, 4 k-points, cell with vacuum) on 4 vCPUs (AMD EPYC), summing to 2.9 min.", "r²SCAN single point, 10 runs: from 17 s (40 atoms, 9 k-points, cell with vacuum) to 2.2 min (64 atoms, 49 k-points, cell with vacuum) on 16 vCPUs (AMD EPYC), summing to 7.1 min.", "r²SCAN single point with band energies, 3 runs (cell with vacuum): from 41 s (40 atoms, 9 k-points, bands at 20 k-points) to 1.7 min (64 atoms, 8 k-points, bands at 18 k-points) on 16 vCPUs (AMD EPYC), summing to 3.7 min.", "r²SCAN single point with band energies (8 atoms, 75 k-points, bands at 1 k-point): 6 s on 4 vCPUs (AMD EPYC).", "HSE06 single point with band energies (8 atoms, 75 k-points, bands at 3 k-points): 14 s on 16 vCPUs (AMD EPYC).", "HSE06 single point, 3 runs (cell with vacuum): from 92 s (24 atoms, 4 k-points) to 18 min (48 atoms, 4 k-points) on 16 vCPUs (AMD EPYC), summing to 32 min.", "Together these used 15 vCPU-hours.", "These runs were for 4 cuts of its faces together."]}}